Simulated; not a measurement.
{"material": "amorphous SiO₂/largely crystalline HfO₂ with an oxide layer of 75% La and 25% Zr", "family": "dipole layers between amorphous silica and largely crystalline hafnia", "design": {"dopant": "La", "codopant": "Zr", "share": 25}, "added_cations_1e14_per_cm2": {"La": 5.44, "Zr": 1.81}, "method": "Learned potentials made this structure. NEP89 quenched the two films, and PET-MAD relaxed them, and then, with every mass set to 25 u, melted the middle of the stack at 5000 K, held it at 3200 K for 4.5 ps, cooled it to 1400 K in 9 ps and then to 100 K, and relaxed it. r²SCAN at 500 eV (PAW, Γ point, dipole correction) then relaxed it for up to 12 steps, towards 0.12 eV/Å. Atoms tagged 0 stayed where the potentials put them, and those tagged 2 moved as one body. The undoped stacks' and crystalline oxides' values were calculated beforehand in the DFT code, with the same PAW files. A threshold shift is the vacuum step of a blank, which is the same stack with a layer of HfO₂, less this stack's.", "check_against_measurements": "This method missed its check: for six elements, differences between mean shifts were 0.32 V off, where 0.25 was allowed and predicting no change gives 0.44. That supports a large change's direction, and not its size. The other quantities are unchecked. No measured shift was compared for Zr.", "limits": "There is no silicon channel, gate metal or fixed charge, and the layer was put at the interface by hand. The potentials have no explicit long-range electrostatics. PET-MAD's energies favour large dipoles more than r²SCAN's do, so it probably exaggerates differences between layers. The slab's free faces can set its gap. The melt's height is fixed by an assumed volume for each oxide, which the added thickness mostly repeats.", "note": "This is one small glass. Its step scatters from glass to glass by 0.6 to 1.2 V, depending on the layer, so only the mean of many is a prediction. A state's shares are as the DFT code divides it among the atoms, and another division would give other shares.", "zero_of_the_shifts": "The blank only adds HfO₂ to HfO₂, which should shift nothing, yet its vacuum step lies 0.26 ± 0.05 V from that of the stack with no layer, for an unknown cause. So the zero of these shifts is unsure by about that much, and those from the blank were mostly more negative than the measured ones.", "threshold_shift_of_all_cells_V": {"mean": -0.582, "standard_error": 0.071, "cells": 128, "mean_from_the_stack_with_no_layer": -0.317}, "r2SCAN": {"vacuum_step_hafnia_less_silica_eV": -1.033, "slab_gap_eV": 4.176, "highest_filled_state_shares": {"Si": 0.01, "O": 0.94, "Hf": 0.02, "La": 0.02, "Zr": 0.01}, "lowest_empty_state_shares": {"Si": 0.0, "O": 0.39, "Hf": 0.6, "La": 0.01, "Zr": 0.0}, "threshold_shift_V": -0.75, "largest_force_left_eV_per_angstrom": 0.087, "dopants": {"La": {"effective_coordination_number": 5.31, "oxygen_bond_angstrom": 2.441, "share_of_its_oxygens_on_Si": 0.5, "share_of_its_oxygens_on_Hf": 0.58}, "Zr": {"effective_coordination_number": 5.03, "oxygen_bond_angstrom": 2.065, "share_of_its_oxygens_on_Si": 0.09, "share_of_its_oxygens_on_Hf": 0.91}}, "Si_O_Si_bridges": 41, "oxygens_on_one_Si": 14, "O_O_bonds": 0}, "structure_from_the_learned_potentials": {"cell_angstrom": [10.5, 10.5, 30.0], "elements": "Si Si Si O O Si O Si O O O O O Si O Si O Si O O O Si O O Si O O O O O Si Si Si O Si Si O Si O O O O Si O Si O O O O O Si Si O O O Si Si O O O Si O O Si O O O O O O O O O O Hf O Hf Hf Hf O O Hf O O O O O O Hf Hf O Hf Hf O O Hf Hf O O Hf Hf Hf O O O Hf O Hf O Hf Hf O O O O O Hf O O Hf O O O O O O O O O O Hf O O O O O Hf O O Hf O O O Hf O O O O O O La La La O La La Zr O O O O O O La Zr", "tags": "011111111000010101011101111100100011001111100111110000000001000010010111211122221121122112212122121221212111221211121122111121211211222121222221111111111111111111111", "positions_angstrom": [[6.223, 4.49, 6.798], [5.726, 4.592, 9.737], [7.972, 2.746, 10.958], [3.587, 1.926, 13.745], [9.577, 6.915, 13.247], [1.784, 8.111, 10.176], [1.194, 4.574, 9.726], [0.6, 7.474, 12.971], [2.803, 5.083, 11.713], [4.187, 0.811, 6.147], [7.568, 8.087, 6.249], [6.368, 3.982, 8.326], [7.666, 4.291, 6.05], [3.967, 0.405, 14.24], [9.73, 7.758, 7.73], [4.385, 3.135, 14.537], [4.166, 2.169, 8.341], [2.412, 7.619, 17.341], [9.373, 4.705, 7.984], [5.622, 8.344, 16.089], [0.77, 7.593, 11.345], [3.245, 10.37, 11.512], [4.89, 8.663, 6.602], [0.912, 8.854, 13.68], [8.086, 7.583, 12.839], [5.951, 6.118, 10.32], [8.011, 7.31, 11.191], [6.465, 9.202, 10.671], [3.679, 10.112, 8.441], [10.27, 10.38, 7.458], [7.243, 10.322, 9.732], [9.988, 9.17, 8.471], [6.169, 7.696, 7.058], [6.127, 0.39, 8.623], [6.716, 7.59, 10.245], [2.191, 4.907, 13.215], [9.416, 6.224, 5.7], [9.2, 7.764, 6.195], [9.377, 3.28, 10.153], [1.752, 6.444, 13.588], [0.995, 3.892, 13.352], [1.003, 7.856, 16.554], [2.659, 5.235, 10.11], [8.571, 9.499, 9.148], [10.389, 3.931, 8.997], [3.012, 8.921, 10.823], [7.781, 1.161, 10.516], [6.59, 3.607, 10.741], [4.071, 4.568, 9.594], [7.959, 9.098, 13.314], [9.216, 4.729, 6.354], [3.746, 9.859, 6.821], [6.428, 7.874, 8.681], [5.076, 3.48, 6.192], [2.205, 9.547, 6.28], [0.645, 10.102, 6.124], [0.906, 2.618, 6.455], [0.977, 9.071, 9.092], [0.717, 1.18, 5.652], [5.893, 3.321, 14.056], [3.995, 2.358, 6.721], [5.842, 6.102, 6.76], [2.51, 2.918, 6.329], [4.596, 0.791, 9.104], [4.344, 0.777, 10.679], [0.59, 2.769, 8.075], [10.373, 3.712, 5.778], [2.494, 6.764, 9.565], [10.183, 8.895, 5.429], [6.918, 6.639, 13.509], [3.409, 6.827, 16.375], [1.89, 0.68, 11.639], [9.709, 4.823, 22.749], [7.521, 8.234, 18.295], [0.856, 4.874, 19.25], [7.621, 3.377, 20.641], [0.96, 0.688, 23.042], [6.209, 8.596, 24.138], [2.705, 3.35, 24.141], [6.209, 10.07, 22.749], [4.336, 1.221, 21.019], [1.234, 10.436, 18.926], [6.208, 2.098, 22.556], [1.002, 0.915, 20.78], [4.635, 8.416, 20.206], [4.457, 2.053, 24.514], [0.959, 2.058, 24.514], [9.672, 1.239, 18.824], [6.161, 1.726, 20.433], [9.708, 3.352, 24.141], [2.71, 10.073, 22.755], [0.784, 9.971, 15.341], [6.206, 3.349, 24.14], [9.663, 3.763, 18.799], [0.959, 7.306, 24.514], [9.712, 8.601, 24.143], [9.473, 2.493, 20.447], [2.709, 2.1, 22.555], [4.228, 2.785, 16.115], [4.458, 0.686, 23.04], [4.456, 5.935, 23.034], [10.085, 7.804, 20.436], [6.212, 7.347, 22.552], [4.507, 5.867, 20.974], [7.954, 2.054, 24.512], [6.53, 6.867, 17.01], [10.036, 6.547, 18.869], [2.594, 2.326, 20.463], [7.96, 7.303, 24.508], [0.958, 5.94, 23.038], [8.14, 10.257, 18.856], [0.955, 4.5, 24.567], [7.372, 0.346, 17.105], [2.766, 1.223, 18.813], [1.254, 4.048, 17.332], [4.457, 4.494, 24.562], [2.966, 7.438, 20.456], [8.234, 8.797, 20.645], [9.715, 2.102, 22.557], [2.709, 8.599, 24.141], [6.155, 0.074, 19.313], [7.664, 6.143, 20.877], [9.415, 9.27, 15.924], [0.752, 3.456, 20.732], [7.957, 4.496, 24.563], [1.395, 8.765, 20.352], [9.711, 10.073, 22.754], [8.067, 0.893, 20.832], [9.981, 9.15, 18.731], [6.208, 4.82, 22.749], [6.177, 4.8, 20.341], [5.412, 0.397, 14.958], [4.46, 7.301, 24.507], [2.707, 7.35, 22.554], [9.719, 7.352, 22.555], [5.391, 3.236, 19.329], [7.957, 5.935, 23.036], [2.794, 4.079, 19.517], [2.706, 4.822, 22.752], [7.958, 0.685, 23.041], [4.461, 9.743, 24.566], [7.957, 9.745, 24.566], [0.961, 9.748, 24.571], [6.557, 7.807, 20.297], [8.425, 2.789, 12.503], [2.355, 6.575, 18.645], [5.696, 5.508, 15.837], [1.013, 6.232, 20.936], [2.755, 9.081, 17.99], [8.335, 6.378, 16.323], [0.289, 1.982, 12.46], [7.737, 4.495, 14.459], [4.653, 7.094, 14.391], [2.908, 10.284, 15.31], [7.879, 0.333, 14.83], [3.757, 4.499, 17.455], [9.548, 7.721, 17.173], [5.97, 6.132, 18.824], [3.502, 4.563, 14.178], [8.942, 2.953, 15.842], [0.796, 0.722, 17.016], [10.327, 0.864, 14.366], [3.971, 9.942, 12.924], [4.843, 0.009, 17.237], [10.29, 2.618, 17.17]]}, "structure_after_r2SCAN": {"cell_angstrom": [10.5, 10.5, 30.0], "elements": "Si Si Si O O Si O Si O O O O O Si O Si O Si O O O Si O O Si O O O O O Si Si Si O Si Si O Si O O O O Si O Si O O O O O Si Si O O O Si Si O O O Si O O Si O O O O O O O O O O Hf O Hf Hf Hf O O Hf O O O O O O Hf Hf O Hf Hf O O Hf Hf O O Hf Hf Hf O O O Hf O Hf O Hf Hf O O O O O Hf O O Hf O O O O O O O O O O Hf O O O O O Hf O O Hf O O O Hf O O O O O O La La La O La La Zr O O O O O O La Zr", "tags": "011111111000010101011101111100100011001111100111110000000001000010010111211122221121122112212122121221212111221211121122111121211211222121222221111111111111111111111", "positions_angstrom": [[6.223, 4.49, 6.798], [5.751, 4.595, 9.756], [7.967, 2.712, 10.956], [3.68, 2.353, 13.566], [9.565, 7.278, 13.315], [1.776, 8.174, 10.214], [1.2, 4.569, 9.748], [0.605, 7.786, 13.012], [2.739, 5.191, 11.76], [4.187, 0.811, 6.147], [7.568, 8.087, 6.249], [6.368, 3.982, 8.326], [7.666, 4.291, 6.05], [4.007, 0.829, 14.098], [9.73, 7.758, 7.73], [4.465, 3.524, 14.451], [4.166, 2.169, 8.341], [2.434, 8.239, 17.23], [9.373, 4.705, 7.984], [5.604, 8.915, 15.922], [0.733, 7.747, 11.379], [3.191, 10.495, 11.486], [4.89, 8.663, 6.602], [0.984, 9.186, 13.645], [8.136, 7.992, 12.755], [6.065, 6.109, 10.336], [8.1, 7.445, 11.159], [6.429, 9.205, 10.658], [3.679, 10.112, 8.441], [10.27, 10.38, 7.458], [7.238, 10.317, 9.724], [9.988, 9.17, 8.471], [6.169, 7.696, 7.058], [6.127, 0.39, 8.623], [6.768, 7.608, 10.238], [2.184, 5.209, 13.302], [9.416, 6.224, 5.7], [9.2, 7.764, 6.195], [9.382, 3.298, 10.16], [1.772, 6.762, 13.601], [0.987, 4.212, 13.524], [1.012, 8.477, 16.474], [2.653, 5.284, 10.154], [8.571, 9.499, 9.148], [10.389, 3.931, 8.997], [2.994, 9.001, 10.877], [7.775, 1.166, 10.456], [6.598, 3.584, 10.737], [4.085, 4.626, 9.664], [8.119, 9.553, 13.042], [9.216, 4.729, 6.354], [3.746, 9.859, 6.821], [6.428, 7.874, 8.681], [5.076, 3.48, 6.192], [2.205, 9.547, 6.28], [0.645, 10.102, 6.124], [0.906, 2.618, 6.455], [0.977, 9.071, 9.092], [0.717, 1.18, 5.652], [5.958, 3.806, 13.98], [3.995, 2.358, 6.721], [5.842, 6.102, 6.76], [2.51, 2.918, 6.329], [4.596, 0.791, 9.104], [4.346, 0.83, 10.668], [0.59, 2.769, 8.075], [10.373, 3.712, 5.778], [2.47, 6.812, 9.617], [10.183, 8.895, 5.429], [6.881, 7.189, 13.447], [3.402, 7.415, 16.253], [1.863, 0.841, 11.558], [9.708, 5.556, 22.598], [7.535, 8.905, 18.12], [0.877, 5.544, 19.102], [7.636, 4.087, 20.459], [0.959, 1.421, 22.891], [6.208, 9.329, 23.988], [2.704, 4.083, 23.99], [6.208, 10.803, 22.599], [4.348, 1.943, 20.86], [1.237, 11.083, 18.791], [6.207, 2.831, 22.406], [0.992, 1.611, 20.633], [4.642, 9.153, 20.112], [4.456, 2.786, 24.363], [0.958, 2.791, 24.363], [9.703, 1.896, 18.665], [6.176, 2.438, 20.268], [9.707, 4.085, 23.991], [2.709, 10.806, 22.605], [0.825, 10.471, 15.211], [6.204, 4.082, 23.99], [9.706, 4.41, 18.615], [0.958, 8.039, 24.364], [9.711, 9.334, 23.992], [9.484, 3.179, 20.281], [2.708, 2.833, 22.405], [4.328, 3.138, 16.033], [4.457, 1.419, 22.89], [4.455, 6.668, 22.884], [10.075, 8.481, 20.284], [6.211, 8.079, 22.401], [4.494, 6.592, 20.833], [7.953, 2.786, 24.362], [6.515, 7.505, 16.907], [10.04, 7.201, 18.739], [2.589, 3.002, 20.311], [7.958, 8.036, 24.357], [0.957, 6.672, 22.888], [8.15, 10.944, 18.647], [0.954, 5.233, 24.417], [7.435, 0.984, 16.89], [2.734, 1.908, 18.649], [1.306, 4.68, 17.174], [4.456, 5.227, 24.412], [2.978, 8.15, 20.303], [8.226, 9.499, 20.478], [9.714, 2.835, 22.407], [2.708, 9.332, 23.99], [6.174, 0.822, 19.108], [7.665, 6.847, 20.744], [9.428, 9.838, 15.744], [0.758, 4.153, 20.592], [7.956, 5.229, 24.413], [1.38, 9.454, 20.217], [9.71, 10.806, 22.604], [8.071, 1.604, 20.686], [9.98, 9.809, 18.576], [6.207, 5.553, 22.598], [6.168, 5.508, 20.21], [5.479, 0.865, 14.733], [4.459, 8.034, 24.357], [2.706, 8.083, 22.404], [9.718, 8.085, 22.404], [5.41, 3.95, 19.162], [7.956, 6.668, 22.886], [2.816, 4.748, 19.372], [2.704, 5.555, 22.602], [7.957, 1.418, 22.89], [4.46, 10.476, 24.415], [7.956, 10.478, 24.416], [0.96, 10.481, 24.42], [6.552, 8.509, 20.173], [8.443, 2.691, 12.486], [2.367, 7.21, 18.53], [5.724, 6.045, 15.81], [1.015, 6.929, 20.793], [2.796, 9.693, 17.889], [8.314, 6.977, 16.229], [0.408, 2.413, 12.286], [7.703, 5.103, 14.566], [4.627, 7.7, 14.274], [2.944, 10.83, 15.219], [7.958, 0.882, 14.535], [3.742, 5.03, 17.258], [9.53, 8.349, 17.049], [5.959, 6.848, 18.729], [3.523, 4.929, 14.236], [8.982, 3.519, 15.717], [0.803, 1.29, 16.846], [10.416, 1.307, 14.155], [3.934, 10.188, 12.922], [4.868, 0.737, 17.061], [10.363, 3.218, 17.013]]}, "run_times": ["melt and quench of 2 cells with the learned potential PET-MAD, 64 runs (165 atoms): 2,070 to 5,464 s each on 4 vCPUs (AMD EPYC, Intel Xeon).", "r²SCAN relaxation, 128 runs (165 atoms): 116 to 907 s each on 16 vCPUs (AMD EPYC, Intel Xeon).", "HSE06 single point, 4 runs (165 atoms): 551 to 879 s each on 16 vCPUs (AMD EPYC, Intel Xeon)."]}